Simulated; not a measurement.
{"formula": "TbCo2In", "space_group": "Pmma", "property": "altermagnetism and spin splitting", "method": {"name": "r²SCAN", "program": "our DFT code", "known_error": "Its classing of a given order agreed with a second analysis for all 137 antiferromagnets in our tests, so it is as sure as the calculated order and structure."}, "notes": ["The class leaves out the moments of the 4f electrons that are held in the core, and so holds only while those have no order of their own.", "The remaining notes are on the crystal's structure and ground state.", "Tb is calculated as trivalent, with its 4f electrons held in the core, so their moment and levels are left out. Its PAW file is pslibrary's, regenerated with an added f projector that was set by agreement with VASP.", "r²SCAN puts the magnetic metals Cr, Fe and Co too low in energy beside many of their compounds, so one that has been made can seem unstable, most of all where that element is among its competing phases.", "r²SCAN can give a metal moments that are too large, or that the real one lacks, and can choose the wrong order."], "caution": "The crystal's structure or ground state is in some doubt; see the notes after the results.", "values": {"is_altermagnet_without_4f_moments": false, "largest_spin_moment_within_a_sphere_without_4f_moments_μB": 1.91, "best_other_order_less_best_altermagnet_meV_per_magnetic_atom": -232}, "structure": {"cell": {"a": 4.987, "b": 3.993, "c": 7.292}, "sites": [["Tb", "2e", 0.25, 0, 0.2904], ["Co", "2b", 0, 0.5, 0], ["Co", "2e", 0.25, 0, 0.918], ["In", "2f", 0.25, 0.5, 0.6493]], "relaxed_in": "r²SCAN", "starting_structure": "a calculated one from the Materials Project"}, "ground_state": {"method": "r²SCAN", "program": "our DFT code", "energy_above_hull_meV_per_atom": 16, "magnetic_order_without_4f_moments": "antiferromagnetic", "kind_of_order_is_decided_in_this_method": false}, "notes_on_the_results": {"notes": ["In the calculated order, spins are parallel out to 6.39 Å, and opposed in all of the Co2–Co2 pairs at 6.59 Å and in half of the Co1–Co2 pairs at 7.09 Å. An element's sites are numbered as they come in the structure. The real crystal's pattern can be another.", "It isn't an altermagnet, since a translation takes one spin's atoms to the other's, which makes the two spins' bands the same at every k-point. Of the orders that were searched, the best altermagnet lies 232 meV per Co higher. That compares the best order of each sort on the structure and k-points of the search's rougher runs, and so leaves out what each gains by relaxing.", "The remaining notes are on the crystal's structure and ground state.", "The magnetic order is undecided, since the lowest states are too close to rank with confidence."]}}